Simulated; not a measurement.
{"formula": "UAu2Al2", "space_group": "P4/nmm", "property": "magnetic ground state among collinear orders", "method": {"name": "r²SCAN", "program": "dft", "known_error": "On compounds of Ce, Yb and the actinides in our tests, it told rightly whether a magnet has a net moment or is an antiferromagnet in 29 of 41, and gave moments to 30 of 43 that have no magnetic order."}, "notes": ["The moments are spins alone, and a site's is that within a sphere whose radius is about 0.4 of its atom's shortest bond.", "The values with spin–orbit coupling rest on a further run, with no atom moved and the spins started along c. All the others leave it out.", "A partly filled 5f shell has several states in r²SCAN, and a calculation can end in one that is up to 0.1 eV per atom above the lowest, with another gap and another ranking of the magnetic orders. In our tests, r²SCAN's volumes for metals with moments on uranium ran from 4% too small to 7% too large.", "The moments on uranium are the spins alone, without the orbital moment, which opposes the spin and is usually as large or larger. The real moments on uranium, and their order, may be quite different, and in many such metals they vanish.", "The fillings of the 5f orbitals in these states weren't compared, so some of the difference between them may not be a coupling of the spins.", "DFT can miss strong correlation in the 5f bands of uranium, so the real states at the Fermi level may be quite different.", "r²SCAN can give a metal moments that are too large, or that the real one lacks, and can choose the wrong order."], "caution": "Some of these results are doubtful; see the notes after them.", "structure": {"origin_choice": 2, "cell": {"a": 4.342, "c": 10.564}, "sites": [["U", "2c", 0.25, 0.25, 0.2478], ["Au", "2a", 0.75, 0.25, 0], ["Au", "2c", 0.25, 0.25, 0.6316], ["Al", "2b", 0.75, 0.25, 0.5], ["Al", "2c", 0.25, 0.25, 0.8672]], "relaxed_in": "r²SCAN", "starting_structure": "a calculated one from the Materials Project"}, "values": {"magnetic_order": "antiferromagnetic", "kind_of_order_is_decided_in_this_method": true, "net_moment_μB_per_formula_unit": 0.0, "site_moments_μB": {"U": [2.67, -2.67]}, "with_spin_orbit": {"sizes_of_spin_moments_μB": {"U": 2.48}}, "without_it_on_the_same_k_points": {"sizes_of_spin_moments_μB": {"U": 2.67}}, "list_of_orders": [{"order": "the ground state's order (spins opposed in half of the U–U pairs at 4.32 Å, all at 6.11 Å, half at 6.14 Å and half at 6.17 Å)", "energy_meV_per_magnetic_atom": -29}, {"order": "spins opposed in none of the U–U pairs at 4.32 Å, none at 6.11 Å, all at 6.14 Å and none at 6.17 Å", "energy_meV_per_magnetic_atom": -2.1}, {"order": "parallel spins", "energy_meV_per_magnetic_atom": 0}, {"order": "spins opposed in all of the U–U pairs at 4.32 Å, none at 6.11 Å, half at 6.14 Å and half at 6.17 Å", "energy_meV_per_magnetic_atom": 8.6}]}, "ground_state": {"method": "r²SCAN", "program": "dft", "energy_above_hull_meV_per_atom": 0}, "notes_on_the_results": {"notes": ["By their coarse meshes of k-points, the list's energies can be several meV off.", "Spins are opposed in half of the U–U pairs at 4.34 Å and in half at 6.07 Å. The spins form (100) layers 2.2 Å apart, two up and two down.", "This is the lowest state found from seven collinear starts. The list's distances and energies, per U, are from rougher runs with fewer k-points, on the structure relaxed from parallel spins. With the two compared states relaxed and with the full k-points, this state lies 36 meV per U below parallel spins. The list leaves out further states, from +11.3 up.", "In its magnetic order, a distortion strains the crystal by up to 0.5% and shifts atoms by up to 0.02 Å, which is averaged out in the structure that is given."]}}